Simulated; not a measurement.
{"material": "amorphous TiO₂", "defect": "Mn in place of Ti", "method": "These results are calculated by density functional theory, in the hybrid HSE06 unless a key names another functional. The film is modelled by 6 periodic cells, with no surface, which were chosen from 8 for a low energy and a wide gap. First the learned potential PET-MAD-S 1.6 quenched them from the melt at about 50 K/ps, with springs to keep hot anions from pairing. r²SCAN then aged each by keeping whichever of over 100 local disturbances lowered it, and r²SCAN+rVV10 relaxed it to zero stress. Plain r²SCAN then relaxed its atoms once more. Each site is a random Ti atom of a cell. The film only relaxes about the defect, and isn't melted or annealed with it, so an impurity that was there during growth may be bonded otherwise. Our plane-wave PAW DFT code relaxed each charge at fixed volume and spin, first in r²SCAN (500 eV) from distorted starts and from the neighbouring charges' structures, and then in HSE06 (450 eV) from the best of those, and at some sites also from the bond that two holes make in the cell with nothing added, at Γ. Spin–orbit coupling and zero-point motion are left out. Charged cells have Kumagai and Oba's correction, and vertical levels that of Gake et al., both in our own code, with the film's dielectric constants from perturbation theory in r²SCAN, at Γ in one to three of its cells. A carrier that is trapped away from the defect gets a point charge of its own, even in a neutral cell. Where such a neutral has one pair and no spin, the defect's point charge is shifted by the dipole of the ions' moves. With a distant carrier the correction is rough, and can be off by more than the error stated below.", "known_error": "In our tests, mostly on vacancies, H and main-group guests in oxides and nitrides, a site's thermodynamic level in HSE06 moved by 0.05 eV in VASP at the same structures (root mean square), by 0.2 in a cell four times as large, and by 0.2 with 60% more starts, which moved a mean of six sites by 0.1. Most hardly moved, and a few by 1 eV or more. Those starts moved HSE06's vertical levels by 0.4 eV, and formation energies in both HSE06 and r²SCAN by 0.2, apart from two sites in Si₃N₄. Where we compared them, HSE06's gaps of such cells lay from about 1.5 eV under measured ones (SiO₂ and AlN) to about 1 over (Nb₂O₅), so whether a level near an edge is in a real film's gap isn't settled.", "check_against_measurements": "In HSE06, eleven vertical levels in amorphous oxides were 0.9 eV from measured absorption, photoemission and detrapping energies (root mean square), which misses our bar of 0.6, though an absorption also has the attraction that these leave out. The error in a change was 1.2 eV, against 2.1 for predicting none. HSE06's thermodynamic levels in two silicate glasses failed against redox potentials in melts: under 80% of pairs were in order, and changes were worse than predicting none. A melt compensates each charge and these cells don't, and the errors follow the defect's charge, by about 1 eV for each unit.", "definitions": "A level is the Fermi level at which two relaxed charges are equal in energy, whatever barrier lies between them. A vertical level keeps the atoms of its first charge, and has no attraction between electron and hole. Each method's edges are its own highest filled and lowest empty levels of the same cell with nothing added. They can be tail states, and they and the film's own traps can lie on the miscoordinated atoms that a fast quench leaves. U is the level at which a charge gains an electron less that at which it loses one. It is given only at sites where every carrier is on or beside the defect, and the spin on the Mn changes in both steps with no bond between anions made or broken, so its mean needn't be the difference of the mean levels. A carrier counts as spread if under about half of it lies in a sphere of 15 atoms' volume. So small a cell can't hold a shallow, hydrogen-like state. A state with no unpaired electron is spin-restricted. Each method has its own state of each charge, which is the lowest that it found before any correction, except that one with a spread carrier has to be 0.7 eV lower to count, and one with a carrier trapped elsewhere 0.5 eV. Charges that weren't tried can be lower, as the film itself can trap further carriers. A bond is any contact within 0.45 Å of the covalent radii's sum that no third atom bridges at over 80°. But two cations, or two anions, that have two N or O neighbours in common count as bonded only if they share a filled orbital near the gap. Formation energies have the Fermi level at the method's own valence edge, and exchange atoms with δ-Mn and ω-Ti. They leave out what the glass itself gained, where undoing the defect shows a gain. If the Mn held all the change, its formal valence would be the charge plus 4. An atom's spin or share is that in its Voronoi cell. Where a state lists contacts between the film's cations, two that have an N or O neighbour in common appear only if they share a filled orbital near the gap. A real bond can be missing from that list.", "charges_tried": ["+1", "0", "−1", "−2"], "site": "5 of 6", "place_angstrom": [9.0, 1.65, 3.63], "bonds_of_the_Ti_that_was_there_in_r2scan": "O at 1.79, O at 1.84, O at 1.95, O at 1.96, O at 1.97, O at 2.55 Å", "the_host_cells_atoms_by_number_of_bonds_in_r2scan": {"O": {"2": 16, "3": 49, "4": 7}, "Ti": {"5": 12, "6": 21, "7": 3}}, "structure_before_relaxing_made_from_the_r2scan_host": {"lattice_angstrom": [[10.598, 0.088, -0.123], [0.089, 10.547, -0.091], [-0.128, -0.089, 11.126]], "positions_angstrom": {"O1": [3.13, 9.48, 5.54], "O2": [3.75, 8.34, 9.42], "O3": [0.63, 1.91, 8.08], "O4": [7.34, 2.26, 3.4], "O5": [7.53, 2.37, 9.15], "O6": [6.27, 10.16, 5.37], "O7": [8.81, 9.53, 0.02], "O8": [8.12, 7.13, 4.63], "O9": [8.92, 0.26, 5.01], "O10": [9.63, 1.46, 10.42], "O11": [5.44, 4.07, 9.72], "O12": [1.95, 5.38, 2.14], "O13": [6.67, 7.08, 6.96], "O14": [5.39, 8.2, 3.67], "O15": [3.64, 4.04, 0.66], "O16": [0.79, 0.66, 3.8], "O17": [9.02, 5.43, 6.49], "O18": [6.1, 1.52, 6.97], "O19": [10.34, 7.64, 5.94], "O20": [7.91, 5.31, 10.35], "O21": [2.17, 3.1, 3.22], "O22": [5.11, 6.12, 11.08], "O23": [2.23, 6.89, 5.01], "O24": [5.13, 3.42, 3.04], "O25": [3.52, 4.98, 4.67], "O26": [7.21, 5.79, 2.03], "O27": [8.35, 9.03, 6.47], "O28": [0.64, 10.0, 6.58], "O29": [6.01, 10.56, 2.42], "O30": [3.5, 0.93, 7.66], "O31": [9.66, 4.08, 8.82], "O32": [0.9, 4.98, 6.38], "O33": [2.56, 6.31, 10.87], "O34": [4.18, 6.16, 2.51], "O35": [1.37, 2.35, 0.89], "O36": [4.38, 1.67, 1.07], "O37": [5.25, 1.43, 9.38], "O38": [9.12, 7.21, 8.45], "O39": [0.69, 5.95, 9.11], "O40": [3.6, 5.98, 8.48], "O41": [7.16, 1.04, 0.64], "O42": [3.0, 0.09, 2.86], "O43": [9.89, 7.13, 0.0], "O44": [0.43, 8.78, 4.14], "O45": [6.05, 5.76, 4.3], "O46": [0.76, 10.27, 1.14], "O47": [2.78, 3.23, 9.5], "O48": [1.81, 7.35, 7.38], "O49": [5.58, 9.85, 10.35], "O50": [8.08, 4.43, 4.51], "O51": [7.53, 10.13, 8.44], "O52": [6.28, 7.63, 9.26], "O53": [3.29, 3.84, 7.0], "O54": [4.33, 6.8, 6.23], "O55": [10.52, 4.6, 0.42], "O56": [8.95, 1.49, 7.19], "O57": [2.75, 0.55, 10.2], "O58": [6.61, 8.27, 1.22], "O59": [4.0, 8.55, 0.94], "O60": [9.91, 2.73, 2.27], "O61": [2.97, 8.24, 3.13], "O62": [1.12, 8.0, 1.58], "O63": [0.93, 8.61, 9.83], "O64": [8.27, 8.79, 3.0], "O65": [1.73, 1.91, 5.9], "O66": [6.5, 4.29, 7.0], "O67": [9.08, 0.44, 2.24], "O68": [4.9, 9.3, 7.54], "O69": [9.97, 2.68, 5.0], "O70": [6.81, 3.5, 1.24], "O71": [4.1, 1.34, 4.84], "O72": [-0.13, 4.94, 3.57], "Ti73": [7.53, 0.26, 6.55], "Ti74": [-0.62, 4.42, 5.19], "Ti75": [2.81, 5.58, 6.51], "Ti76": [0.62, 4.04, 2.14], "Ti77": [2.39, 1.54, 4.17], "Ti78": [2.83, 2.16, 11.14], "Ti79": [10.36, 1.41, 0.96], "Ti80": [6.63, 4.93, 0.08], "Ti81": [4.56, 0.14, 6.1], "Ti82": [7.0, 7.32, 3.13], "Ti83": [5.91, 1.85, 1.92], "Ti84": [4.88, 7.5, 7.9], "Ti85": [9.2, 8.66, 4.8], "Ti86": [9.77, 5.48, 10.18], "Ti87": [9.52, 2.36, 8.8], "Ti88": [4.16, 10.36, 9.14], "Ti89": [2.43, 2.4, 7.66], "Ti90": [1.58, 8.54, 5.8], "Ti91": [3.72, 4.79, 10.17], "Ti92": [6.8, 0.66, 9.95], "Ti93": [6.84, 4.29, 3.14], "Ti94": [7.78, 9.87, 1.47], "Ti95": [1.46, 9.57, 2.8], "Ti96": [2.67, 6.98, 1.54], "Ti97": [10.57, 8.75, 0.02], "Ti98": [10.46, 6.39, 7.28], "Ti99": [7.19, 5.58, 5.88], "Ti100": [4.5, 9.42, 2.48], "Ti101": [0.01, 1.09, 6.36], "Ti102": [2.07, 7.3, 9.3], "Ti103": [7.72, 8.19, 8.07], "Ti104": [3.97, 6.92, 4.31], "Ti105": [6.11, 2.94, 8.19], "Ti106": [3.55, 4.41, 2.94], "Ti107": [5.35, 7.99, 10.91], "Mn108": [9.0, 1.65, 3.63]}}, "gap_in_hse06_ev": 4.22, "gap_in_r2scan_ev": 2.98, "levels": [{"charges": "+1/0", "above_valence_edge_in_hse06_ev": 1.57, "below_conduction_edge_in_hse06_ev": 2.65, "above_valence_edge_in_r2scan_ev": 0.37, "notes_on_hse06": ["Here a carrier lies mainly on the film's atoms beyond the defect's first neighbours at charge +1, in a trap that the film has anyway or that the defect made."]}, {"charges": "0/−1", "above_valence_edge_in_hse06_ev": 1.88, "below_conduction_edge_in_hse06_ev": 2.34, "above_valence_edge_in_r2scan_ev": 1.75}, {"charges": "−1/−2", "above_valence_edge_in_hse06_ev": 3.0, "below_conduction_edge_in_hse06_ev": 1.22, "above_valence_edge_in_r2scan_ev": 2.53}], "vertical_levels": [{"from_charge": "0", "to_charge": "−1", "above_valence_edge_in_hse06_ev": 3.28, "below_conduction_edge_in_hse06_ev": 0.93}, {"from_charge": "−1", "to_charge": "0", "above_valence_edge_in_hse06_ev": 0.65, "below_conduction_edge_in_hse06_ev": 3.56}, {"from_charge": "−2", "to_charge": "−1", "above_valence_edge_in_hse06_ev": 1.56, "below_conduction_edge_in_hse06_ev": 2.66}], "u_by_charge_in_hse06_ev": {"−1": 1.12}, "states_in_hse06": [{"charge": "+1", "unpaired_electrons": 4, "carriers": "some trapped elsewhere in the film", "lowest_of_the_charges_tried_at_fermi_levels": "below 1.57 eV", "formation_energy_in_r2scan_ev": 3.94, "correction_included_in_hse06_ev": 0.06, "bonds_of_the_added_Mn": "O at 1.82, O at 1.91, O at 1.92, O at 1.94, O at 2.12, O at 2.45 Å", "new_bonds_between_anions": ["O23–O25 at 1.42 Å"], "atoms_with_most_spin": [{"atom": "Mn108", "spin": 3.7}], "trapped_pairs": [{"what": "two holes, in a new bond", "mainly_on": [{"atom": "O23", "from_the_added_atom_angstrom": 6.1, "bonds": "O at 1.42, Ti at 1.99, Ti at 2.08 Å"}, {"atom": "O25", "from_the_added_atom_angstrom": 6.0, "bonds": "O at 1.42, Ti at 1.99, Ti at 2.06, Ti at 2.41 Å"}]}], "other_minima": [{"uncorrected_energy_over_this_in_hse06_ev": 0.71, "unpaired_electrons": 2, "carriers": "on or beside the defect"}, {"uncorrected_energy_over_this_in_hse06_ev": 0.77, "unpaired_electrons": 4, "carriers": "on or beside the defect"}], "unpaired_electrons_tried_in_either_method": [0, 2, 4], "starts": {"HSE06": 3, "r²SCAN": 18}, "largest_force_ev_per_angstrom": 0.048, "relaxed_positions_of_atoms_that_moved_over_0.15_angstrom": {"O2": [3.7, 8.37, 9.28], "O4": [7.22, 2.33, 3.27], "O14": [5.52, 8.15, 3.59], "O23": [2.4, 6.24, 4.65], "O24": [5.03, 3.53, 3.14], "O25": [3.25, 5.11, 4.71], "O54": [4.2, 6.86, 6.19], "O58": [6.75, 8.21, 1.1], "O61": [3.09, 8.18, 3.2], "O70": [6.66, 3.5, 1.17], "Ti90": [1.5, 8.74, 5.94], "Ti91": [3.79, 4.83, 10.04], "Ti104": [4.25, 6.85, 4.26], "Ti106": [3.53, 4.29, 2.46], "Mn108": [9.19, 1.61, 3.64]}}, {"charge": "0", "unpaired_electrons": 3, "carriers": "on or beside the defect", "lowest_of_the_charges_tried_at_fermi_levels": "above 1.57 eV and below 1.88 eV", "formation_energy_in_r2scan_ev": 4.31, "bonds_of_the_added_Mn": "O at 1.78, O at 1.80, O at 1.86, O at 1.90, O at 1.91, O at 2.30 Å", "atoms_with_most_spin": [{"atom": "Mn108", "spin": 2.85}], "other_minima": [{"uncorrected_energy_over_this_in_hse06_ev": 2.02, "unpaired_electrons": 3, "carriers": "some trapped elsewhere in the film"}], "unpaired_electrons_tried_in_either_method": [1, 3], "starts": {"HSE06": 3, "r²SCAN": 11}, "largest_force_ev_per_angstrom": 0.016, "relaxed_positions_of_atoms_that_moved_over_0.15_angstrom": {"O4": [7.52, 2.28, 3.36], "O18": [6.3, 1.73, 6.92], "O38": [9.11, 7.35, 8.38], "Ti81": [4.37, 0.03, 6.08], "Mn108": [9.19, 1.62, 3.59]}}, {"charge": "−1", "unpaired_electrons": 4, "carriers": "on or beside the defect", "lowest_of_the_charges_tried_at_fermi_levels": "above 1.88 eV and below 3.00 eV", "formation_energy_in_r2scan_ev": 6.06, "correction_included_in_hse06_ev": 0.04, "bonds_of_the_added_Mn": "O at 1.83, O at 1.91, O at 1.92, O at 1.94, O at 2.10, O at 2.44 Å", "atoms_with_most_spin": [{"atom": "Mn108", "spin": 3.69}], "unpaired_electrons_tried_in_either_method": [0, 2, 4], "starts": {"HSE06": 1, "r²SCAN": 12}, "largest_force_ev_per_angstrom": 0.026, "relaxed_positions_of_atoms_that_moved_over_0.15_angstrom": {"O4": [7.25, 2.35, 3.28], "Mn108": [9.18, 1.61, 3.66]}}, {"charge": "−2", "unpaired_electrons": 5, "carriers": "on or beside the defect", "lowest_of_the_charges_tried_at_fermi_levels": "above 3.00 eV", "formation_energy_in_r2scan_ev": 8.59, "correction_included_in_hse06_ev": 0.14, "bonds_of_the_added_Mn": "O at 2.00, O at 2.02, O at 2.06, O at 2.11, O at 2.12 Å", "atoms_with_most_spin": [{"atom": "Mn108", "spin": 4.52}], "other_minima": [{"uncorrected_energy_over_this_in_hse06_ev": 0.67, "unpaired_electrons": 3, "carriers": "some trapped elsewhere in the film"}], "unpaired_electrons_tried_in_either_method": [1, 3, 5], "starts": {"HSE06": 2, "r²SCAN": 12}, "largest_force_ev_per_angstrom": 0.03, "relaxed_positions_of_atoms_that_moved_over_0.15_angstrom": {"O4": [7.08, 2.35, 3.33], "O9": [8.95, 0.15, 5.14], "O24": [5.01, 3.5, 2.97], "O69": [10.03, 2.74, 5.16]}}]}